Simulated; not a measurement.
{"material": "amorphous B₀.₇Mg₀.₃O₁.₃₅ on GaN", "family": "amorphous insulators on GaN and silicon carbide", "design": {"channel": "GaN", "host": "B", "guest": "Mg", "share": 0.3, "nitrogen": 0}, "what": "band alignment of amorphous B₀.₇Mg₀.₃O₁.₃₅ on GaN(0001)", "method": "The line-up is the mean of 10 stacks in r²SCAN, and the insulator's edges are the median of 6 vibrating cells in dielectric-dependent PBE0. All were quenched with the learned potential PET-MAD. The channel's edges are HSE06's, with spin–orbit coupling. The code is our DFT code, but for the channel's lattice and spin–orbit shift and the permittivity, which are VASP's. The interfaces are abrupt, with no interlayer. A stack has a gap if r²SCAN gives it over 0.3 eV at its one k-point. The others are averaged in, and the barriers are unsound if they are the majority. The optical permittivity is from r²SCAN in VASP.", "check_against_measurements": {"summary": "Barriers for holes were compared with 18 photoemission values from three groups, mostly of simple oxides on GaN. A change of insulator within one group's values was 0.63 eV off, against 1.03 eV for predicting no change, but among the metal oxides alone it was hardly better than predicting no change. Barriers for electrons failed the same check (1.6 eV off, no better than no change), and oxynitrides, the interface's own dipole and the other properties are unchecked.", "properties": {"barrier for holes": {"bar": "missed, with an error in a change of 0.63 eV, where 0.5 was allowed and predicting no change gives 1.03", "least_change_taken_as_resolved": "0.65 eV"}}, "failed": {"barrier for electrons": "an error in a change of 1.63 eV, against a bar of 0.50 and 1.60 for predicting no change"}}, "known_limit": "Against 12 measured cases on GaN and SiC, ten of this method's conduction edges were within about 0.8 eV, as often high as low. MgO's was about 3 eV too low, and that of an oxide of Al and Ti 1.5 eV too high. So a change in the barrier for electrons between insulators was no better than predicting none.", "caveats": ["By our own rule, a cell is partly crystallised if its cations' strongest Bragg peak is over half a perfect crystal's. Glassy ones have 0.15 to 0.4 of it, and some lie between.", "The hybrid's gaps of these glasses can miss those of real films by about 2 eV either way. Silica's is 9.9 eV against a measured 8.9 (Afanas'ev and Stesmans, 2000), and MgO's barriers on GaN are 2.3 eV for holes and 0.1 for electrons, against a measured 1.2 and 2.8 (Supardan and colleagues, 2019)."], "percent_of_stacks_with_a_gap": 80.0, "channel_gap_ev": 3.154, "values": {"electron_barrier_ev": 3.995, "hole_barrier_ev": 1.69, "insulator_gap_ev": 8.839, "density_g_cm3": 1.971, "optical_permittivity": 2.144}, "standard_errors_of_sampling": {"electron_barrier_ev": 0.236, "hole_barrier_ev": 0.235, "insulator_gap_ev": 0.058, "density_g_cm3": 0.024, "optical_permittivity": 0.019}, "partly_crystallised_but_counted_with_the_rest": {"stacks": "0 of 10", "cells_of_the_glass": "0 of 6"}, "definitions": "The barrier for holes is the channel's valence edge less the insulator's, and that for electrons is the insulator's conduction edge less the channel's. By our own rule, the glass's valence edge passes over one filled level for every 20 anions, which in oxides usually puts it 0.2 to 0.7 eV under the highest, and with nitrogen can put it further. Its conduction edge passes over up to as many empty levels that are spread over fewer than ten atoms.", "run_times": ["r²SCAN and HSE06 on the channel's crystal in our DFT code (4 atoms): 11 s on 16 vCPUs (Intel Xeon).", "melt, quench and vibrations of the glass with PET-MAD, 6 runs (134 atoms): 1,588 to 3,494 s each on 4 vCPUs (AMD EPYC, Intel Xeon).", "r²SCAN relaxation of the glass in our DFT code, 6 runs (134 atoms): 339 to 1,558 s each on 16 vCPUs (AMD EPYC, Intel Xeon).", "levels of the glass in our DFT code, once with HSE06 and twice with dielectric-dependent PBE0, 6 runs (134 atoms): 281 to 859 s each on 16 vCPUs (AMD EPYC, Intel Xeon).", "melt and quench of the insulator on the channel with PET-MAD, 10 runs (318 atoms): 852 to 3,114 s each on 16 vCPUs (AMD EPYC, Intel Xeon).", "r²SCAN relaxation of the stack in our DFT code, 10 runs (408 atoms): 630 to 1,819 s each on 16 vCPUs (AMD EPYC, Intel Xeon)."]}